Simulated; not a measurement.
{"material": "Al0.67Sc0.33N with O on 6.25% of the anion sites and compensating vacancies on 2.08% of the cation sites, stress-free", "wanted": "its permittivity, stiffness and piezoelectric constants", "series": ["Wurtzites with 3 O on anion sites and 1 cation vacancy, in a cell of 48 formula units, stress-free: the host changes", "Al0.67Sc0.33N with 3n O on anion sites and n cation vacancies, in a cell of 48 formula units, stress-free: the number n changes"], "method": "Plane-wave PAW DFT in our DFT code, at 0 K, in a neutral periodic cell of 48 formula units, Al31Sc16N45O3, with a smooth cutoff centred at 570 eV (510 in HSE06). Structures were searched with the learned potential PET-MAD, and relaxed on the forces of r²SCAN+rVV10. The cations are in one fixed quasi-random arrangement. Vacancies and guest anions are on the lowest sites that a search of the stress-free phase found. The cell's a and c are relaxed, and it keeps its hexagonal shape. Values in r²SCAN, PBEsol, LDA and HSE06 are each relaxed again in that functional, on its own lattice. Gaps are between the last filled and the first empty level on four k-points that include Γ, after a search for lower electronic states. Optical permittivities and Born charges are by perturbation theory, on k-points that our DFT code refines. The ions' harmonic response, the stiffness and the Berry phases are by finite differences on the k-point (¼, ¼, ¼), and in HSE06 on those four points.", "definitions": "Permittivities are relative and at fixed strain, stiffnesses are at fixed field, and piezoelectric constants are the proper ones. All are those of one domain, with no part from moving walls, hopping defects or a change of phase. Axis 3 is c, from a cation to the anion that it bonds along c, and the tensors are averaged about it. d33f = e33/C33 and e31f = e31 − e33·C13/C33 are a clamped film's, kt² = e33²/(e33² + ε₀·ε33·C33), and the sound speed is the longitudinal one at open circuit. The effective polar frequency is that at which one vibration with all the Born charges' strength would give the ions' part of the permittivity. The shifts are means along axis 3, for a field or a strain along it, and linearity is tested only there. Coordinations are Hoppe's effective ones.", "known_errors": ["Mean errors of r²SCAN+rVV10 against measurements at room temperature, with marks that were set beforehand: undoped wurtzites' stiffness, 5% on 15 values (mark 10%); undoped wurtzites' piezoelectric constants, 17% on 6 values (mark 20%); undoped wurtzites' static permittivity, 8% on 5 values (mark 15%); AlScN's stiffness, 5% on 14 values (mark 10%) and 8% on 6 changes with doping (mark 50%); AlScN's piezoelectric constants e, 10% on 11 values (mark 20%) and 22% on 2 changes with doping (mark 50%); AlScN's piezoelectric constants d, 13% on 7 values (mark 30%); d33 in wurtzite alloys other than AlScN, 57% on 4 values (mark 30%), which misses; their gain in d33, 37% on 6 changes with doping (mark 50%); AlN alloys' coupling, 36% on 7 values (mark 30%) and 65% on 2 changes with doping (mark 50%), which misses; AlN alloys' sound speed, 6% on 5 values (mark 7%) and 20% on 3 changes with doping (mark 50%); AlN alloys' static permittivity, 19% on 8 values (mark 20%); wurtzites' optical permittivity, 12% on 11 values (mark 10%) and 37% on 5 changes with doping (mark 50%), which misses.", "For AlN and its alloys alone, the sizes were off by these amounts: static permittivity −35 to +15% (9 values); constants e −13 to +24% (14 values); constants d −22 to +28% (9 values); coupling −4 to +94% (7 values); stiffness −16 to +14% (19 values); optical permittivity −6 to −3% (3 values).", "Most alloys' measured values are films' or resonators', and laboratories differ by up to about half, so that error may not all be the method's. Strained films, GaN's piezoelectric constants and hosts other than AlN, GaN and ZnO weren't checked against measurements.", "Against denser k-meshes, in three alloys, the semilocal permittivities, stiffnesses and e33 moved by 0.2% at most, and the shears' e by under 2%.", "In 8 polar cells VASP, along our DFT code's patterns of shifts, differed on average by 12.6% in the ions' part of ε33, 1.2% in e33 and 0.3% in C33.", "In 12 nitride alloys, the standard deviation between two or three quasi-random arrangements was 0 to 8% in e33, 1 to 12% in d33f and 0 to 5% in ε33."], "phases": {"wurtzite": {"static_permittivity_33": {"r²SCAN+rVV10": 12.67, "r²SCAN": 12.64, "PBEsol": 13.59, "LDA": 13.41, "HSE06": 12.46}, "static_permittivity_11": {"r²SCAN+rVV10": 9.23, "r²SCAN": 9.27, "PBEsol": 9.78, "LDA": 9.59, "HSE06": 9.03}, "optical_permittivity_33": {"r²SCAN+rVV10": 5.02, "r²SCAN": 5.0, "PBEsol": 5.5, "LDA": 5.45, "HSE06": 4.77}, "optical_permittivity_11": {"r²SCAN+rVV10": 4.85, "r²SCAN": 4.82, "PBEsol": 5.26, "LDA": 5.22, "HSE06": 4.61}, "e33_C_per_m2": {"r²SCAN+rVV10": 2.38, "r²SCAN": 2.27, "PBEsol": 2.51, "LDA": 2.67, "HSE06": 2.36}, "e31_C_per_m2": {"r²SCAN+rVV10": -0.67, "r²SCAN": -0.64, "PBEsol": -0.69, "LDA": -0.73, "HSE06": -0.66}, "e15_C_per_m2": {"r²SCAN+rVV10": -0.24, "r²SCAN": -0.23, "PBEsol": -0.25, "LDA": -0.26, "HSE06": -0.23}, "d33_pm_per_V": {"r²SCAN+rVV10": 20.5, "r²SCAN": 18.6, "PBEsol": 26.3, "LDA": 29.0, "HSE06": 20.1}, "d31_pm_per_V": {"r²SCAN+rVV10": -7.2, "r²SCAN": -6.6, "PBEsol": -9.2, "LDA": -10.1, "HSE06": -7.1}, "d15_pm_per_V": {"r²SCAN+rVV10": -2.5, "r²SCAN": -2.4, "PBEsol": -2.7, "LDA": -2.7, "HSE06": -2.3}, "d33f_pm_per_V": {"r²SCAN+rVV10": 11.65, "r²SCAN": 10.92, "PBEsol": 13.87, "LDA": 14.6, "HSE06": 11.51}, "e31f_C_per_m2": {"r²SCAN+rVV10": -2.12, "r²SCAN": -1.97, "PBEsol": -2.39, "LDA": -2.64, "HSE06": -2.09}, "thickness_coupling_kt2_percent": {"r²SCAN+rVV10": 19.8, "r²SCAN": 18.2, "PBEsol": 22.5, "LDA": 24.7, "HSE06": 19.7}, "C33_GPa": {"r²SCAN+rVV10": 204, "r²SCAN": 208, "PBEsol": 181, "LDA": 183, "HSE06": 205}, "C11_GPa": {"r²SCAN+rVV10": 298, "r²SCAN": 297, "PBEsol": 282, "LDA": 295, "HSE06": 301}, "C12_GPa": {"r²SCAN+rVV10": 147, "r²SCAN": 143, "PBEsol": 144, "LDA": 153, "HSE06": 145}, "C13_GPa": {"r²SCAN+rVV10": 124, "r²SCAN": 122, "PBEsol": 123, "LDA": 131, "HSE06": 124}, "C44_GPa": {"r²SCAN+rVV10": 99, "r²SCAN": 98, "PBEsol": 93, "LDA": 97, "HSE06": 100}, "sound_speed_along_c_km_per_s": {"r²SCAN+rVV10": 8.71, "r²SCAN": 8.73, "PBEsol": 8.35, "LDA": 8.4, "HSE06": 8.73}, "gap_eV": {"r²SCAN+rVV10": 3.49, "r²SCAN": 3.52, "PBEsol": 3.04, "LDA": 3.01, "HSE06": 4.41}, "lattice_constants_A": {"r²SCAN+rVV10": [3.263, 4.998], "r²SCAN": [3.265, 5.016], "PBEsol": [3.269, 4.98], "LDA": [3.246, 4.925], "HSE06": [3.264, 5.0]}, "what_explains_them_in_r²SCAN+rVV10": {"c_over_a": 1.532, "mean_u": 0.3974, "least_and_most_buckling_of_a_column_A": [0.04, 0.65], "volume_per_cation_site_A3": 23.03, "density_g_per_cm3": 3.355, "by_element": {"Al": {"coordination": 4.0, "bond_A": 1.9, "bader_charge_e": 2.5, "born_charge_11_33_e": [2.63, 2.74], "shift_against_N_pm_per_MV_per_cm": 0.26, "shift_against_N_pm_per_percent_of_strain": 1.0}, "Sc": {"coordination": 4.0, "bond_A": 2.073, "bader_charge_e": 1.89, "born_charge_11_33_e": [3.03, 3.24], "shift_against_N_pm_per_MV_per_cm": 0.46, "shift_against_N_pm_per_percent_of_strain": 2.15}, "N": {"coordination": 3.8, "bond_A": 1.943, "bader_charge_e": -2.29, "born_charge_11_33_e": [-2.75, -2.85]}, "O": {"coordination": 2.9, "bond_A": 1.899, "bader_charge_e": -1.58, "born_charge_11_33_e": [-2.12, -2.81], "shift_against_N_pm_per_MV_per_cm": 0.05, "shift_against_N_pm_per_percent_of_strain": -0.57}}, "largest_shear_stress_that_the_held_shape_leaves_GPa": 0.8, "vacancies'_and_guest_anions'_sites": [{"what": "cation vacancy", "bonded_sites": ["N", "O", "O", "O"]}, {"what": "O", "bonded_sites": ["Al", "Al", "Sc", "vacancy"], "nearest_vacancy_A": 2.0}, {"what": "O", "bonded_sites": ["Al", "Al", "Al", "vacancy"], "nearest_vacancy_A": 2.0}, {"what": "O", "bonded_sites": ["Sc", "Sc", "Sc", "vacancy"], "nearest_vacancy_A": 2.0}], "effective_polar_frequency_11_33_per_cm": [610, 485], "ions'_part_of_the_permittivity_33": {"linear": 7.64, "between fields of ±1 MV/cm": 7.64}, "with_the_ions_clamped": {"e33_C_per_m2": -0.49, "C33_GPa": 359}, "ions'_part_of_e33_C_per_m2": {"linear": 2.87, "between strains of ±0.5%": 2.87}}}}, "changes": {"from": "AlN with Sc on 33.3% of the cation sites, stress-free", "the wurtzite phase's static permittivity along c": {"r²SCAN+rVV10": -0.26, "r²SCAN": -0.25, "PBEsol": -0.32, "LDA": -0.35, "HSE06": -0.32, "methods_agree_on_the_sign": "yes"}, "the wurtzite phase's e33, in C/m²": {"r²SCAN+rVV10": -0.14, "r²SCAN": -0.14, "PBEsol": -0.18, "LDA": -0.18, "HSE06": -0.17, "methods_agree_on_the_sign": "yes"}, "the wurtzite phase's d33 with its plane clamped, in pm/V": {"r²SCAN+rVV10": -0.41, "r²SCAN": -0.4, "PBEsol": -0.65, "LDA": -0.69, "HSE06": -0.66, "methods_agree_on_the_sign": "yes"}, "the wurtzite phase's thickness coupling kt², in %": {"r²SCAN+rVV10": -1.2, "r²SCAN": -1.1, "PBEsol": -1.5, "LDA": -1.7, "HSE06": -1.7, "methods_agree_on_the_sign": "yes"}, "the wurtzite phase's C33, in GPa": {"r²SCAN+rVV10": -5, "r²SCAN": -5, "PBEsol": -4, "LDA": -4, "HSE06": -3, "methods_agree_on_the_sign": "yes"}}, "r²SCAN+rVV10_structure_of_the_wurtzite_phase": {"cell_A": [[9.788, 0.0, 0.0], [0.0, 11.302, 0.0], [0.0, 0.0, 9.995]], "fractional_positions": {"Al": "0.9987 0.0095 0.0011; 0.1676 0.2437 0.0096; 0.9960 0.1587 0.2533; 0.9914 0.0064 0.5046; 0.1511 0.2518 0.4974; 0.9923 0.1663 0.7520; 0.9924 0.6713 0.2589; 0.1563 0.9253 0.2564; 0.9905 0.4963 0.5060; 0.9905 0.6709 0.7421; 0.1576 0.9199 0.7509; 0.3331 0.1666 0.2646; 0.5111 0.4074 0.2625; 0.5102 0.2474 0.5013; 0.3439 0.4968 0.0199; 0.5035 0.7475 0.9993; 0.5106 0.9199 0.2593; 0.5126 0.7512 0.5072; 0.5046 0.9135 0.7475; 0.8345 0.2475 0.9984; 0.6704 0.1616 0.2577; 0.6736 0.9986 0.5049; 0.8316 0.2488 0.5042; 0.6738 0.1655 0.7484; 0.8284 0.4152 0.7493; 0.6642 0.4973 0.9977; 0.8361 0.9202 0.2574; 0.6753 0.5014 0.5071; 0.8278 0.7513 0.5058; 0.6707 0.6684 0.7528; 0.8363 0.9210 0.7478", "Sc": "0.1643 0.4104 0.2299; 0.0077 0.4926 0.9834; 0.1594 0.7529 0.0010; 0.1565 0.7553 0.4910; 0.3328 0.9980 0.0035; 0.4994 0.2536 0.0008; 0.3359 0.9977 0.4866; 0.3258 0.1652 0.7341; 0.5028 0.4181 0.7403; 0.3391 0.6766 0.2446; 0.3315 0.4953 0.4802; 0.3326 0.6685 0.7477; 0.6701 0.0004 0.9954; 0.8340 0.4120 0.2477; 0.8351 0.7535 0.9920; 0.6698 0.6663 0.2462", "N": "0.9956 0.0010 0.1927; 0.1648 0.2243 0.2005; 0.9902 0.1665 0.4435; 0.1436 0.4115 0.4485; 0.9962 0.0048 0.6938; 0.0019 0.1730 0.9420; 0.1881 0.4063 0.0038; 0.9938 0.5177 0.1901; 0.1517 0.7609 0.2158; 0.9803 0.6577 0.4504; 0.1469 0.9310 0.4428; 0.1508 0.7566 0.7020; 0.9995 0.6632 0.9261; 0.1531 0.9271 0.9410; 0.3370 0.9992 0.2248; 0.5017 0.2432 0.2132; 0.3308 0.1843 0.4586; 0.5214 0.4094 0.4545; 0.3323 0.9835 0.6987; 0.5138 0.2409 0.6912; 0.3234 0.1691 0.9408; 0.4990 0.4278 0.9463; 0.3539 0.4946 0.2212; 0.5082 0.7684 0.1864; 0.3461 0.6793 0.4555; 0.5214 0.9101 0.4479; 0.5152 0.7528 0.6957; 0.3405 0.6594 0.9669; 0.5008 0.9035 0.9353; 0.6707 0.0011 0.2060; 0.8340 0.2342 0.1892; 0.6713 0.1623 0.4490; 0.8312 0.4125 0.4579; 0.6699 0.0007 0.6979; 0.8351 0.2513 0.6943; 0.6764 0.1729 0.9360; 0.8213 0.4084 0.9401; 0.6577 0.4897 0.1872; 0.8431 0.7617 0.2002; 0.6694 0.6643 0.4548; 0.8350 0.9165 0.4504; 0.6797 0.5088 0.6955; 0.8299 0.7561 0.6992; 0.6588 0.6593 0.9453; 0.8479 0.9275 0.9349", "O": "0.1418 0.2302 0.6772; 0.9719 0.5128 0.6919; 0.3386 0.5050 0.6812"}}, "run_times": ["one phase's search with PET-MAD, and its r²SCAN+rVV10 relaxations in our DFT code, 2 runs (95 atoms): 639 to 1,971 s each on 8 vCPUs (AMD EPYC).", "r²SCAN+rVV10 relaxations and responses to fields and strains, for 1 phase, in our DFT code (95 atoms): 655 s on 16 vCPUs (AMD EPYC).", "the phases relaxed again in r²SCAN, in our DFT code, with steps from PET-MAD (95 atoms): 66 s on 8 vCPUs (AMD EPYC).", "r²SCAN relaxations and responses to fields and strains, for 1 phase, in our DFT code (95 atoms): 372 s on 16 vCPUs (AMD EPYC).", "the phases relaxed again in PBEsol, in our DFT code, with steps from PET-MAD (95 atoms): 48 s on 8 vCPUs (AMD EPYC).", "PBEsol relaxations and responses to fields and strains, for 1 phase, in our DFT code (95 atoms): 377 s on 16 vCPUs (AMD EPYC).", "the phases relaxed again in LDA, in our DFT code, with steps from PET-MAD (95 atoms): 46 s on 8 vCPUs (AMD EPYC).", "LDA relaxations and responses to fields and strains, for 1 phase, in our DFT code (95 atoms): 279 s on 16 vCPUs (AMD EPYC).", "HSE06 relaxations and responses to fields and strains, for 1 phase, in our DFT code (95 atoms): 137 s on one H200."]}